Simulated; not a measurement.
{"material": "amorphous In₅₂Sn₃₆Ge₁₂ oxide", "nominal_atomic_percent": {"Ge": 4.38, "In": 18.98, "O": 63.5, "Sn": 13.14}, "how_its_cells_were_made": "The learned potential PET-MAD-S 1.6 cooled 6 melts of about 99 atoms (starting temperature 3500 to 4100 K) at 78 to 91 K/ps, with its pressure corrected to DFT's, to 45% of their starting temperature, and then to 300 K in a few ps. VASP, in r²SCAN+rVV10 without spin, then relaxed each glass's atoms and volume at 0 K. Springs kept the hot anions from pairing. So fast a quench leaves more disorder than a real glass has, and the composition may really crystallise or unmix.", "cell": "Number 4 of 6. One cell's values scatter about the glass's.", "atoms_in_the_cell": {"Ge": 4, "In": 20, "O": 64, "Sn": 13}, "structure": {"method": "A learned potential's quench, last relaxed in r²SCAN+rVV10 by our DFT code.", "cubic_cell_side_angstrom": 10.953, "positions_angstrom": {"Ge": [[0.89, 7.5, 2.53], [2.49, 4.05, 6.87], [3.8, 10.09, 4.42], [9.37, 1.5, 4.08]], "In": [[0.33, 9.35, 9.89], [8.95, 9.49, 3.22], [4.79, 2.39, 4.51], [5.4, 5.11, 6.51], [9.59, 4.35, 1.97], [10.66, 5.4, 4.69], [4.1, 0.98, 1.6], [2.9, 7.15, 5.43], [5.98, 7.42, 3.57], [4.61, 3.21, 9.58], [0.1, 6.77, 7.76], [7.59, 2.32, 7.63], [2.2, 5.77, 10.03], [7.34, 8.92, 0.58], [6.97, 2.67, 1.27], [1.78, 1.14, 9.31], [1.98, 3.36, 3.62], [0.3, 9.8, 6.07], [3.13, 9.47, 7.64], [0.15, 2.25, 6.54]], "O": [[1.57, 8.18, 6.65], [1.74, 5.42, 8.01], [6.36, 1.79, 5.74], [10.27, 8.87, 7.86], [4.97, 9.67, 8.61], [7.3, 10.27, 9.91], [8.13, 0.26, 4.19], [8.09, 2.81, 3.07], [10.68, 0.71, 5.24], [2.41, 9.66, 9.79], [9.7, 2.51, 8.01], [0.7, 7.24, 9.78], [9.68, 6.31, 6.3], [7.89, 0.12, 7.19], [9.9, 10.94, 9.54], [8.4, 5.49, 0.67], [5.88, 1.75, 8.76], [2.83, 4.96, 2.75], [6.74, 7.32, 10.27], [10.42, 1.04, 2.68], [5.88, 5.69, 8.49], [2.08, 7.45, 1.24], [4.93, 2.89, 2.32], [1.69, 2.72, 7.89], [0.92, 4.12, 5.84], [7.57, 8.16, 2.47], [4.48, 10.4, 6.03], [1.51, 10.86, 7.58], [0.09, 4.76, 10.88], [5.18, 6.55, 1.92], [3.04, 10.06, 1.89], [10.5, 6.6, 1.89], [4.84, 0.34, 3.62], [4.05, 8.35, 4.1], [8.59, 10.52, 1.4], [7.44, 8.21, 7.74], [9.25, 2.79, 5.3], [6.84, 8.98, 4.98], [3.67, 1.29, 10.28], [4.1, 3.8, 7.68], [7.87, 3.52, 9.48], [9.32, 5.73, 9.09], [3.4, 5.23, 5.74], [5.18, 9.56, 0.4], [0.18, 9.11, 2.84], [2.28, 1.62, 2.48], [8.78, 5.39, 3.75], [4.25, 7.62, 7.12], [5.98, 1.03, 0.69], [9.59, 8.8, 5.11], [2.05, 10.31, 4.48], [0.29, 2.07, 10.42], [5.71, 4.26, 4.45], [5.93, 4.21, 0.17], [0.04, 3.83, 3.3], [2.93, 2.64, 5.35], [0.65, 10.64, 0.67], [7.32, 4.17, 6.7], [9.04, 2.63, 0.62], [1.19, 6.84, 4.13], [3.82, 7.23, 10.03], [9.35, 8.43, 10.55], [3.32, 4.3, 10.87], [6.74, 6.42, 5.3]], "Sn": [[6.61, 10.81, 5.63], [1.26, 10.85, 2.61], [8.58, 9.73, 8.56], [4.4, 4.78, 1.63], [5.5, 0.15, 9.9], [7.67, 4.06, 4.74], [3.4, 8.72, 0.39], [9.92, 0.78, 0.51], [9.92, 3.51, 9.72], [5.45, 7.67, 8.74], [8.17, 7.65, 5.96], [7.28, 5.38, 9.91], [9.99, 6.57, 10.85]]}}, "density": {"method": "The volume that VASP's r²SCAN+rVV10 gave after the learned potential's quench.", "known_error": "It was 4% from the measured density (root mean square) in 45 oxide glasses and dense films.", "g_per_cm3": 6.51}, "thermal_conductivity": {"method": "Calculated by the harmonic theory of Allen and Feldman, in r²SCAN+rVV10 without spin, by our plane-wave PAW DFT code. That relaxed the cell's atoms again at its volume, to 0.003 eV/Å, and found its force constants by perturbation theory, at 500 eV and Γ. They were interpolated to 4×4×4 wavevectors, with the long-ranged forces of the Born charges. A mode's diffusivity sums its couplings to the others by the heat flux, and we gave that sum's delta function a Gaussian's standard deviation of 1 meV, which is four spacings of the lower half of the modes. The modes have Bose–Einstein statistics, and the structure is frozen at every temperature. Anharmonicity, the long free paths of sound waves, any electrons' heat and a film's interfaces are left out.", "known_error": "It usually reads low, and it failed its check on films. For about 55 bulk oxide glasses at room temperature, it gave a median 0.8 of the measured value, and 0.65 to 1.1 for eight in ten. About a quarter of those were measured as diffusivities, which we multiplied by our own heat capacities. For 19 oxide and nitride films the median was 0.8 too, but that range was 0.5 to 1.6, and it predicted the changes between one laboratory's films no better than assuming none. In–Zn and In–Ga–Zn oxides read 0.45 to 0.75, and no oxide of Hf or Zr could be checked. Other temperatures are nearly unchecked, and the cold values can be much lower still, as Si₃N₄'s was at 100 K.", "at_300_k_w_per_m_k": 0.76, "along_x_y_and_z_at_300_k_w_per_m_k": [0.827, 0.723, 0.73], "by_temperature_w_per_m_k": {"100 K": 0.429, "150 K": 0.56, "200 K": 0.651, "250 K": 0.715, "300 K": 0.76, "400 K": 0.815, "500 K": 0.845, "600 K": 0.863}}, "dielectric_response": {"method": "Perturbation theory in r²SCAN+rVV10 by our DFT code, on a shifted 2×2×2 mesh, with the ions' part from the harmonic modes at Γ. One soft mode can dominate that part in a cell.", "known_error": "These weren't themselves checked against measurements. In 356 oxide cells both constants were a median 2% above those of a method in VASP, whose static constant erred by about 25% against measured oxides. That one was 1.6 to 1.8 times too high for five of nine films with much La or Zr, and only 0.4 to 0.6 of the four highest measured constants, those of Nb₂O₅, SrTa₂O₆, LaLuO₃ and a bismuth borate.", "electronic_dielectric_constant": 4.29, "static_dielectric_constant": 17.2, "mean_born_charges_e": {"Ge": 3.72, "In": 3.33, "O": -2.08, "Sn": 3.99}}, "run_times": ["r²SCAN+rVV10 relaxation, perturbation theory with a field and Allen–Feldman sums in our DFT code (101 atoms): 650 s on 16 vCPUs (AMD EPYC)."]}